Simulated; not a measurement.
{"formula": "MoNi4Pd3", "space_group": "I4/mmm", "property": "plasma frequency and Fermi velocity", "method": {"name": "r²SCAN", "program": "The DFT code and BoltzTraP2 26.3.1", "known_error": "In our tests on 28 metals, its plasma frequencies missed the measured ones by 13% in the median and were mostly too high, most of all in the magnets Fe and FeSn, at 1.7 and 2.6 times the measured."}, "notes": ["BoltzTraP2 interpolated the bands from 525 irreducible k-points. The sums over the Fermi surface are at 300 K, without spin–orbit coupling. The plasma frequency is Drude's, unscreened. All electrons are taken to have one mean free path λ, which isn't calculated. Correlations that make electrons heavier are left out."], "structure": {"cell": {"a": 3.807, "c": 14.049}, "sites": [["Mo", "2a", 0, 0, 0], ["Ni", "8g", 0, 0.5, 0.1206], ["Pd", "2b", 0, 0, 0.5], ["Pd", "4e", 0, 0, 0.2516]], "relaxed_in": "r²SCAN", "starting_structure": "a calculated one from the Alexandria database"}, "values": {"plasma_frequency_eV": 3.62, "rms_fermi_velocity_1e5_m_per_s": 2.92, "resistivity_times_mean_free_path_1e-16_ohm_m2": 12.7, "lowest_plasma_frequency_eV": 3.3, "highest_plasma_frequency_eV": 3.77, "resistivity_times_mean_free_path_along_best_axis_1e-16_ohm_m2": 11.9, "resistivity_times_mean_free_path_along_worst_axis_1e-16_ohm_m2": 14.6}, "ground_state": {"method": "r²SCAN", "program": "dft", "energy_above_hull_meV_per_atom": 97, "magnetic_order": "none"}, "notes_on_the_results": {"notes": ["The plasma frequency is 3.77 eV in the ab plane and 3.30 along c, with a root mean square of 3.62. On their own k-mesh, these sums have 0.75 states per eV and atom at the Fermi level.", "The resistivity times λ is 11.9 × 10⁻¹⁶ Ω m² in the ab plane and 14.6 along c, with a harmonic mean of 12.7."]}, "run_times": {"this_property": ["r²SCAN single point with band energies, 2 runs (8 atoms, 400 k-points): 13 s (bands at 87 k-points) and 17 s (bands at 180 k-points) on 4 vCPUs (AMD EPYC).", "r²SCAN single point with band energies, 3 runs (8 atoms, 400 k-points): from 8 s (bands at 320 k-points) to 16 s (bands at 525 k-points) on 16 vCPUs, summing to 35 s.", "BoltzTraP2, band interpolation and Boltzmann transport, 3 runs (8 atoms, 9 bands): from 6 s (87 irreducible k-points) to 8 s (525 irreducible k-points) on 4 vCPUs (AMD EPYC), summing to 20 s.", "Together these used 13 vCPU-minutes."]}}